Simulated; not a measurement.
{"formula": "Fe4Pd15Zn", "space_group": "P4/mmm", "property": "plasma frequency and Fermi velocity", "method": {"name": "r²SCAN", "program": "The DFT code and BoltzTraP2 26.3.1", "known_error": "In our tests on 28 metals, its plasma frequencies missed the measured ones by 13% in the median and were mostly too high, most of all in the magnets Fe and FeSn, at 1.7 and 2.6 times the measured."}, "notes": ["BoltzTraP2 interpolated the bands from 8575 irreducible k-points. The sums over the Fermi surface are at 300 K, without spin–orbit coupling. The plasma frequency is Drude's, unscreened. All electrons are taken to have one mean free path λ, which isn't calculated. Correlations that make electrons heavier are left out.", "These are the figures of the magnetic order that is given, and can change much with that order.", "The remaining notes are on the crystal's structure and ground state.", "r²SCAN puts the magnetic metals Cr, Fe and Co too low in energy beside many of their compounds, so one that has been made can seem unstable, most of all where that element is among its competing phases.", "r²SCAN can give a metal moments that are too large, or that the real one lacks, and can choose the wrong order."], "values": {"plasma_frequency_eV": 5.02, "rms_fermi_velocity_1e5_m_per_s": 4.8, "resistivity_times_mean_free_path_1e-16_ohm_m2": 12.6, "lowest_plasma_frequency_eV": 4.9, "highest_plasma_frequency_eV": 5.08, "resistivity_times_mean_free_path_along_best_axis_1e-16_ohm_m2": 11.8, "resistivity_times_mean_free_path_along_worst_axis_1e-16_ohm_m2": 14.6, "spin_polarisation_of_current_percent": 62}, "structure": {"cell": {"a": 3.863, "c": 19.299}, "sites": [["Fe", "2g", 0, 0, 0.1979], ["Fe", "2g", 0, 0, 0.3999], ["Pd", "1c", 0.5, 0.5, 0], ["Pd", "2e", 0, 0.5, 0.5], ["Pd", "2h", 0.5, 0.5, 0.2014], ["Pd", "2h", 0.5, 0.5, 0.4003], ["Pd", "4i", 0, 0.5, 0.1018], ["Pd", "4i", 0, 0.5, 0.3007], ["Zn", "1a", 0, 0, 0]], "relaxed_in": "r²SCAN", "starting_structure": "a calculated one from the Alexandria database"}, "ground_state": {"method": "r²SCAN", "program": "dft", "energy_above_hull_meV_per_atom": 14, "magnetic_order": "ferromagnetic"}, "notes_on_the_results": {"notes": ["The plasma frequency is 5.08 eV in the ab plane and 4.90 along c, with a root mean square of 5.02.", "The resistivity times λ is 11.8 × 10⁻¹⁶ Ω m² in the ab plane and 14.6 along c, with a harmonic mean of 12.6.", "The mean plasma frequency is 4.52 eV for the majority spin and 2.19 eV for the minority spin, which add in squares. In these sums the two spins have 0.16 and 0.45 states per eV and atom, with root-mean-square velocities of 8.48 and 2.43 × 10⁵ m/s. With one relaxation time, the current's spin polarisation is 62%, in favour of the majority spin."]}, "run_times": {"this_property": ["r²SCAN single point with band energies, 82 runs (20 atoms, 784 k-points, spin-polarised): from 67 s (bands at 160 k-points) to 5.0 min (bands at 204 k-points) on 16 vCPUs, summing to 3.7 h.", "BoltzTraP2, band interpolation and Boltzmann transport, 5 runs (20 atoms): from 17 s (33 bands, 98 irreducible k-points) to 41 s (34 bands, 1,224 irreducible k-points) on 4 vCPUs (Intel Xeon), summing to 2.3 min.", "BoltzTraP2, band interpolation and Boltzmann transport, 2 runs (20 atoms, 35 bands): 1.8 min (3,250 irreducible k-points) and 6.8 min (8,575 irreducible k-points) on 32 vCPUs (AMD EPYC).", "Together these used 63 vCPU-hours."]}}